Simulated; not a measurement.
{"formula": "HgO2", "space_group": "Pbca", "property": "band gap under pressure", "method": {"name": "r²SCAN+rVV10, from cells of slightly less and more volume with the shape and atoms relaxed, at 0 K", "program": "dft", "known_error": "In our tests of r²SCAN on nine mostly stiff crystals without moments, the gap's dE/d ln V was on average 1.0 eV from the measured one and its dE/dP 7 meV per GPa, though a soft crystal's error per GPa can be many times that."}, "notes": ["Its molecules, chains or layers are only weakly bound to one another, so the modulus, and any slope per GPa, is rough.", "The slopes leave out spin–orbit coupling, which can change them."], "caution": "The crystal's structure or ground state is in some doubt; see the notes after the results.", "values": {"gap_slope_with_pressure_meV_per_GPa": -74.7, "gap_slope_with_log_volume_eV": 3.46, "least_direct_gap_slope_with_log_volume_eV": 3.43, "hydrostatic_bulk_modulus_GPa": 46.3}, "structure": {"cell": {"a": 4.818, "b": 6.053, "c": 5.975}, "sites": [["Hg", "4a", 0, 0, 0], ["O", "8c", 0.0853, 0.0735, 0.4308]], "relaxed_in": "r²SCAN+rVV10", "starting_structure": "a measured one from the Crystallography Open Database"}, "ground_state": {"method": "r²SCAN+rVV10", "program": "dft", "energy_above_hull_meV_per_atom": 302, "band_gap_eV": 0.61, "band_gap_with_spin_orbit_eV": 0.52, "magnetic_order": "none"}, "notes_on_the_results": {"notes": ["With 2% less and more volume (steps of 0.02 in ln V), and the shape and atoms relaxed, the pressure changes by +0.99 and −0.86 GPa, which is a bulk modulus of 46.3 GPa. Each 1% of volume changes a by −0.18%, b by 0.62% and c by 0.57%.", "The r²SCAN+rVV10 gap changes by −68 meV when squeezed and by +70 meV when stretched, so dE/d ln V is 3.46 eV and dE/dP is −74.7 meV per GPa.", "The least direct gap changes by −69 meV when squeezed and by +68 meV when stretched, so its dE/d ln V is 3.43 eV and its dE/dP is −74.1 meV per GPa.", "The remaining notes are on the crystal's structure and ground state.", "At its size, the gap in r²SCAN+rVV10 is typically 20 to 40% too narrow, by our tests, and can be under half the real one."]}, "run_times": {"this_property": ["r²SCAN+rVV10 relaxation in a fixed cell, 6 runs (12 atoms, 240 k-points): from 9 s (2 steps) to 22 s (4 steps) on 16 vCPUs (Intel Xeon), summing to 90 s.", "r²SCAN+rVV10 single point with band energies, 2 runs (12 atoms): 11 s (128 k-points, bands at 60 k-points) and 11 s (120 k-points, bands at 63 k-points) on 16 vCPUs (Intel Xeon).", "r²SCAN+rVV10 single point with band energies (12 atoms, 120 k-points, bands at 42 k-points): 17 s on 4 vCPUs (Intel Xeon).", "Together these used 31 vCPU-minutes."]}}